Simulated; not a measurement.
{"formula": "LaY2ScBi4", "space_group": "P2/m", "property": "orbital make-up of the electronic states", "method": {"name": "r²SCAN+rVV10, with Löwdin's projections of the states", "program": "our DFT code", "known_error": "In our tests on 61 crystals, our DFT code and VASP agreed within 0.05 eV on a centre and 1 point on a share nine times in ten, but another choice of orbitals often changes a share by 10 to 60% of itself, and typically moves a centre by 0.1 eV, or by 0.3 for an early metal's d and 0.7 for a metal's p."}, "notes": ["Our DFT code projects the states on free atoms' orbitals, made orthogonal by Löwdin's method, and our own script averages over energy, so counts and shares are approximate.", "A shell's centre is the mean energy of the middle 80% of its filled states, over all its element's atoms, and its marks are the means around their 10% and 90% points. Its count includes its share of the bonds, so a formally empty shell has one too.", "Energies are from the Fermi level, and states are counted down to −12 eV, or −17 for La 5d, Y 4d, Sc 3d, Bi 6s and Bi 6p. A shell may have gaps between its marks, so its centre is a mean and needn't be a level. Weight in a distant band can pull a mark far out, and the centre too.", "Densities of states are of both spins, and are converged to about 5%, except beside narrow peaks and in dips. Those at the Fermi level are averaged over about 0.1 eV, so beside a steep edge they take in its tail.", "The rest of the states lies in shells that aren't named, such as most elements' outer s, or in no orbital, as between the atoms. Most metals' empty p shells aren't projected on, so their neighbours' counts and shares take in part of that weight.", "The d shells of La, Y and Sc are wide enough to take in part of the neighbours' states, so their weight in the filled states and at the Fermi level can be too high.", "The f shell of La is empty in the free atom, so its count is mixed in from other states, and its weight in the filled states and at the Fermi level depends much on the projection.", "These states are calculated without spin–orbit coupling, which would split Bi 6p."], "values": {"filled_shells": {"La 5d": {"electrons_per_atom": 2.1, "centre_eV": null, "lower_mark_eV": null, "upper_mark_eV": -1.1}, "La 4f": {"electrons_per_atom": 0.2, "centre_eV": -1.44, "lower_mark_eV": -4.1, "upper_mark_eV": -0.5}, "Y 4d": {"electrons_per_atom": 1.9, "centre_eV": null, "lower_mark_eV": null, "upper_mark_eV": -1.0}, "Sc 3d": {"electrons_per_atom": 1.7, "centre_eV": -1.87, "lower_mark_eV": null, "upper_mark_eV": -1.0}, "Bi 6s": {"electrons_per_atom": 1.6, "centre_eV": -10.7, "lower_mark_eV": -11.1, "upper_mark_eV": -10.2}, "Bi 6p": {"electrons_per_atom": 3.9, "centre_eV": -2.2, "lower_mark_eV": -3.6, "upper_mark_eV": -1.1}}, "states_at_the_fermi_level_per_eV_per_atom": 0.12, "mean_states_per_eV_per_atom_in_ranges_from_the_fermi_level": {"−1.5 to 0 eV": 0.46, "−0.3 to 0 eV": 0.097, "0 to 0.3 eV": 0.14, "0 to 1.5 eV": 0.51}, "shares_at_the_fermi_level_percent": {"Bi 6p": 33, "Y 4d": 28, "Sc 3d": 17, "La 5d": 15, "La 4f": 4, "the rest": 3}, "states_at_the_fermi_level_per_eV_per_atom_of_its_element": {"La 5d": 0.15, "La 4f": 0.034, "Y 4d": 0.14, "Sc 3d": 0.16, "Bi 6s": 0.001, "Bi 6p": 0.081}}, "structure": {"cell": {"a": 7.722, "b": 4.467, "c": 7.737, "beta": 109.47}, "sites": [["La", "1a", 0, 0, 0], ["Y", "1f", 0, 0.5, 0.5], ["Y", "1g", 0.5, 0, 0.5], ["Sc", "1e", 0.5, 0.5, 0], ["Bi", "2m", 0.264, 0, 0.7551], ["Bi", "2n", 0.2633, 0.5, 0.2542]], "relaxed_in": "r²SCAN+rVV10", "starting_structure": "a calculated one from the Alexandria database"}, "ground_state": {"method": "r²SCAN+rVV10", "program": "our DFT code", "energy_above_hull_meV_per_atom": 41, "magnetic_order": "none"}, "notes_on_the_results": {"notes": ["Part of La 5d lies far down, among the s bands, which pull its lower mark down to −8.3 eV, and can pull its centre too, which comes out at −2.48 eV, so neither is given as a value.", "Part of Y 4d lies far down, among the s bands, which pull its lower mark down to −7.9 eV, and can pull its centre too, which comes out at −2.28 eV, so neither is given as a value.", "Part of Sc 3d lies far down, among the s bands, which pull its lower mark down to −5.2 eV, so that isn't given as a value.", "Within 1.5 eV of the Fermi level the density of states, per eV and atom and averaged over about 0.1 eV, is highest (1.37) at the upper end of that range. Within 1.5 eV of the Fermi level it is lowest (0.095) at −0.15 eV.", "The remaining notes are on the crystal's structure and ground state.", "Spin–orbit coupling takes the ground state's density of states at the Fermi level from 0.12 to 0.16 per eV per atom."]}, "run_times": {"this_property": ["Our DFT code, r²SCAN+rVV10 single point with density of states (8 atoms, 200 k-points, 1,215-point k-mesh for the density of states): 39 s on 16 vCPUs (AMD EPYC)."]}}